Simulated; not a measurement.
{"material": "amorphous Hf₅₄Mg₃₈Sr₈ oxynitride with 6% N", "nominal_atomic_percent": {"Hf": 21.64, "Mg": 15.23, "N": 3.6, "O": 56.33, "Sr": 3.21}, "how_its_cells_were_made": "The learned potential PET-MAD-S 1.6 cooled 6 melts of about 101 atoms (starting temperature 4300 to 4500 K) at 94 to 99 K/ps, with its pressure corrected to DFT's, to 45% of their starting temperature, and then to 300 K in a few ps. VASP, in r²SCAN+rVV10 without spin, then relaxed each glass's atoms and volume at 0 K. Springs kept the hot anions from pairing. So fast a quench leaves more disorder than a real glass has, and the composition may really crystallise or unmix.", "cells": 6, "density": {"method": "The volume that VASP's r²SCAN+rVV10 gave after the learned potential's quench.", "known_error": "It was 4% from the measured density (root mean square) in 45 oxide glasses and dense films.", "g_per_cm3": 7.22}, "thermal_conductivity": {"method": "Calculated by the harmonic theory of Allen and Feldman, in r²SCAN+rVV10 without spin, by our plane-wave PAW DFT code. That relaxed each cell's atoms again at its volume, to 0.003 eV/Å, and found its force constants by perturbation theory, at 500 eV and Γ. They were interpolated to 4×4×4 wavevectors, with the long-ranged forces of the Born charges. A mode's diffusivity sums its couplings to the others by the heat flux, and we gave that sum's delta function a Gaussian's standard deviation of 1.1 to 1.2 meV, which is four spacings of the lower half of the modes. The modes have Bose–Einstein statistics, and the structure is frozen at every temperature. Anharmonicity, the long free paths of sound waves, any electrons' heat and a film's interfaces are left out.", "known_error": "It usually reads low, and it failed its check on films. For about 55 bulk oxide glasses at room temperature, it gave a median 0.8 of the measured value, and 0.65 to 1.1 for eight in ten. About a quarter of those were measured as diffusivities, which we multiplied by our own heat capacities. For 19 oxide and nitride films the median was 0.8 too, but that range was 0.5 to 1.6, and it predicted the changes between one laboratory's films no better than assuming none. In–Zn and In–Ga–Zn oxides read 0.45 to 0.75, and no oxide of Hf or Zr could be checked. Other temperatures are nearly unchecked, and the cold values can be much lower still, as Si₃N₄'s was at 100 K.", "numerical_tests": "In tests on three to fourteen oxide cells each, other k-points, a higher cutoff or HSE06 moved the value at 300 K by under 2%. Twice the atoms moved Al₂O₃'s by 2%, and SiO₂'s by −1 ± 8%. VASP's force constants, with our own sum, agreed within 3% in two cells.", "cautions": ["Some of these results are doubtful; see the notes after them."], "at_300_k_w_per_m_k": 0.817, "its_standard_error_over_the_cells": 0.01, "by_cell_at_300_k_w_per_m_k": {"1": 0.847, "2": 0.844, "3": 0.823, "4": 0.798, "5": 0.77, "6": 0.817}, "thermal_diffusivity_at_300_k_mm2_per_s": 0.325, "by_temperature_w_per_m_k": {"100 K": 0.391, "150 K": 0.551, "200 K": 0.671, "250 K": 0.756, "300 K": 0.817, "400 K": 0.891, "500 K": 0.931, "600 K": 0.955}, "notes_on_the_results": {"cautions": ["In cell 4, the Bragg reflections are near or over our limit for a glass, so there may be some crystalline order."]}}, "minimum_thermal_conductivity": {"method": "Cahill and Pohl's formula, for comparison, with the speeds of sound from Voigt's averages of VASP's r²SCAN+rVV10 elastic constants. For those a learned potential proposed how the ions follow a strain.", "known_error": "For about 75 oxides and nitrides, the value at 300 K was a median 1.0 times the measured one, and 0.7 to 1.6 for eight in ten. Such cells' Young's moduli average about a fifth under the measured ones, so the speeds are probably a tenth low.", "longitudinal_and_transverse_speeds_km_per_s": [4.98, 2.62], "at_300_k_w_per_m_k": 0.94, "at_high_temperature_w_per_m_k": 1.1}, "thermodynamics": {"method": "Our harmonic sums over the same r²SCAN+rVV10 modes of our DFT code, at constant volume.", "known_error": "They weren't checked against measurements. They leave out anharmonicity, expansion, the glass transition and the configurational entropy.", "heat_capacity_j_per_g_k": {"100 K": 0.141, "150 K": 0.215, "200 K": 0.273, "250 K": 0.316, "300 K": 0.348, "400 K": 0.387, "500 K": 0.409, "600 K": 0.422}, "vibrational_entropy_at_300_k_j_per_k_and_mole_of_atoms": 19.9, "zero_point_energy_mev_per_atom": 67.1}, "vibrations": {"method": "Our sums over the same harmonic r²SCAN+rVV10 modes and Allen–Feldman diffusivities of our DFT code, with the cells pooled. A participation ratio is 1 where all atoms share a mode's energy equally.", "known_error": "They weren't checked against measurements. In four cells of various glasses, VASP's wavenumbers agreed within about 5 cm⁻¹ (root mean square). So small a cell describes the lowest band poorly, and overstates a localised mode's participation ratio.", "columns": ["per cent of the modes", "their mean diffusivity in mm²/s", "per cent of the conductivity at 300 K", "their mean participation ratio at Γ", "per cent of the infrared intensity at Γ, by the Born charges of every cell"], "by_wavenumber_per_cm": {"0 to 50": [1.6, 0.908, 5.7, 0.15, 0.1], "50 to 100": [7.8, 0.476, 14.9, 0.22, 1.0], "100 to 150": [9.6, 0.367, 13.8, 0.24, 2.1], "150 to 200": [8.2, 0.302, 9.4, 0.31, 3.4], "200 to 250": [7.7, 0.283, 8.0, 0.36, 6.1], "250 to 300": [7.7, 0.294, 7.9, 0.36, 9.3], "300 to 350": [7.8, 0.301, 7.8, 0.37, 12.3], "350 to 400": [8.0, 0.313, 7.7, 0.37, 14.6], "400 to 450": [7.6, 0.305, 6.7, 0.35, 13.2], "450 to 500": [7.4, 0.283, 5.6, 0.33, 11.9], "500 to 550": [7.1, 0.263, 4.5, 0.3, 8.5], "550 to 600": [5.7, 0.242, 3.1, 0.27, 6.5], "600 to 650": [4.5, 0.235, 2.1, 0.22, 4.2], "650 to 700": [3.2, 0.227, 1.3, 0.22, 2.6], "700 to 750": [3.1, 0.22, 1.1, 0.19, 1.8], "750 to 800": [2.0, 0.133, 0.4, 0.1, 1.1], "800 to 850": [0.9, 0.054, 0.1, 0.04, 1.0], "850 to 900": [0.2, 0.139, 0.0, 0.02, 0.3]}}, "dielectric_response": {"method": "Perturbation theory in r²SCAN+rVV10 by our DFT code, on a shifted 2×2×2 mesh, with the ions' part from the harmonic modes at Γ. One soft mode can dominate that part in a cell, so these are medians over every cell.", "known_error": "These weren't themselves checked against measurements. In 356 oxide cells both constants were a median 2% above those of a method in VASP, whose static constant erred by about 25% against measured oxides. That one was 1.6 to 1.8 times too high for five of nine films with much La or Zr, and only 0.4 to 0.6 of the four highest measured constants, those of Nb₂O₅, SrTa₂O₆, LaLuO₃ and a bismuth borate.", "electronic_dielectric_constant": 3.92, "static_dielectric_constant": 17.2, "mean_born_charges_e": {"Hf": 4.68, "Mg": 2.1, "N": -2.87, "O": -2.33, "Sr": 2.6}}, "run_times": ["r²SCAN+rVV10 relaxation, perturbation theory with a field and Allen–Feldman sums in our DFT code, 6 runs (98 to 102 atoms): 744 to 898 s each on 16 vCPUs (AMD EPYC)."]}